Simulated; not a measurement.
{"formula": "MgNbO3F", "space_group": "C2/m", "property": "Bader charges", "method": {"name": "r²SCAN, with Bader's analysis of the density", "program": "our DFT code", "known_error": "In our tests on over 100 crystals, our DFT code's and VASP's mean charges of an element differed by 0.01 e in the median, and by about 0.3 e at most, in perchlorates, where our DFT code's match a calculation with all the electrons."}, "notes": ["Sites are numbered by element in the order of the structure's list, and are given only where an element's atoms differ by 0.05 e or more.", "A Bader charge is not an oxidation state: in a salt it's usually smaller, and in an alloy it also counts how the atoms share the space.", "Our own script averages the atoms' charges, and gives any maximum of the density on a bond between two like atoms of a non-metal or metalloid to those atoms.", "The remaining notes are on the crystal's structure and ground state.", "In a wide-gap oxide of Ti, V, Nb, Ta, Mo or W, the gap in r²SCAN is typically 0 to 15% below the measured edge of absorption, by our tests."], "structure": {"cell": {"a": 12.917, "b": 3.803, "c": 6.692, "beta": 106.01}, "sites": [["Mg", "4i", 0.0975, 0, 0.1972], ["Nb", "4i", 0.1844, 0, 0.7802], ["O", "4i", 0.063, 0, 0.8691], ["O", "4i", 0.1375, 0, 0.5074], ["O", "4i", 0.2661, 0, 0.1528], ["F", "4i", 0.3601, 0, 0.7989]], "relaxed_in": "r²SCAN", "starting_structure": "a calculated one from the Open Quantum Materials Database"}, "values": {"mean_charges_e": {"Mg": 1.78, "Nb": 2.81, "O": -1.24, "F": -0.87}, "charges_of_unlike_sites_e": {"O1": -1.28, "O2": -1.13, "O3": -1.32}, "mean_basin_volumes_Å3": {"Mg": 4.7, "Nb": 9.9, "O": 16.3, "F": 14.0}}, "ground_state": {"method": "r²SCAN", "program": "our DFT code", "energy_above_hull_meV_per_atom": 49, "magnetic_order": "none"}, "notes_on_the_results": {"notes": ["The remaining notes are on the crystal's structure and ground state.", "The crystal's relaxation began in space group P-1 with 12 atoms in the primitive cell, and ended within 0.03 Å of the higher symmetry of space group C2/m."]}, "run_times": {"this_property": ["Our DFT code, r²SCAN single point with Bader charges (12 atoms, 240 k-points): 9 s on 16 vCPUs (AMD EPYC)."]}}